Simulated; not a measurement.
{"material": "amorphous Si₀.₉Al₀.₁O₁.₁₉N₀.₅₁ on 4H-SiC", "family": "amorphous insulators on GaN and silicon carbide", "design": {"channel": "4H-SiC", "host": "Si", "guest": "Al", "share": 0.1, "nitrogen": 0.3}, "what": "one cell of amorphous Si₀.₉Al₀.₁O₁.₁₉N₀.₅₁", "formula": "Al5N23O53Si40", "method": "Quenched from the melt with the learned potential PET-MAD, which also gave the vibrations, and relaxed with its cell in r²SCAN (our DFT code). The gap with vibrations is from one snapshot, so its difference from the gap at rest is noisy. A gap is at Γ. It passes over one filled level for every 20 anions, and up to as many empty ones that are spread over fewer than ten atoms. The optical permittivity is from r²SCAN in VASP.", "check_against_measurements": {"summary": "Barriers for holes were compared with 18 photoemission values from three groups, mostly of simple oxides on GaN. A change of insulator within one group's values was 0.63 eV off, against 1.03 eV for predicting no change, but among the metal oxides alone it was hardly better than predicting no change. Barriers for electrons failed the same check (1.6 eV off, no better than no change), and oxynitrides, the interface's own dipole and the other properties are unchecked.", "properties": {"barrier for holes": {"bar": "missed, with an error in a change of 0.63 eV, where 0.5 was allowed and predicting no change gives 1.03", "least_change_taken_as_resolved": "0.65 eV"}}, "failed": {"barrier for electrons": "an error in a change of 1.63 eV, against a bar of 0.50 and 1.60 for predicting no change"}}, "known_limit": "Against 12 measured cases on GaN and SiC, ten of this method's conduction edges were within about 0.8 eV, as often high as low. MgO's was about 3 eV too low, and that of an oxide of Al and Ti 1.5 eV too high. So a change in the barrier for electrons between insulators was no better than predicting none.", "caveats": ["By our own rule, a cell is partly crystallised if its cations' strongest Bragg peak is over half a perfect crystal's. Glassy ones have 0.15 to 0.4 of it, and some lie between.", "The hybrid's gaps of these glasses can miss those of real films by about 2 eV either way. Silica's is 9.9 eV against a measured 8.9 (Afanas'ev and Stesmans, 2000), and MgO's barriers on GaN are 2.3 eV for holes and 0.1 for electrons, against a measured 1.2 and 2.8 (Supardan and colleagues, 2019)."], "quench_ps": 13.8, "partly_crystallised": false, "density_g_cm3": 2.413, "optical_permittivity_zz": 2.612, "gap_ev": {"r2scan": 4.456, "hse06": 5.426, "dielectric_dependent_pbe0": 7.408, "dielectric_dependent_pbe0_with_vibrations": 7.15}, "cations": {"Al": {"anions_around": 3.8, "median_bond_angstrom": 1.764}, "Si": {"anions_around": 4.0, "median_bond_angstrom": 1.65}}, "largest_force_left_ev_angstrom": 0.036, "structure_from_learned_potential": {"lattice_angstrom": [[11.873, 0.0, 0.0], [0.0, 11.873, 0.0], [0.0, 0.0, 11.873]], "sites_fractional": [["N", 0.7126, 0.2905, 0.5639], ["O", 0.5195, 0.2642, 0.4251], ["N", 0.701, 0.8917, 0.4364], ["O", 0.5013, 0.0346, 0.7364], ["N", 0.4879, 0.3816, 0.9809], ["O", 0.5751, 0.1919, 0.8806], ["O", 0.9548, 0.8461, 0.5095], ["Si", 0.1643, 0.6139, 0.1934], ["O", 0.7377, 0.7625, 0.0987], ["O", 0.8652, 0.1736, 0.7079], ["O", 0.702, 0.5522, 0.1605], ["N", 0.7077, 0.3429, 0.0365], ["O", 0.553, 0.4841, 0.4018], ["N", 0.2793, 0.7823, 0.8449], ["Si", 0.0791, 0.9061, 0.5686], ["N", 0.3029, 0.4607, 0.7797], ["Si", 0.1454, 0.6828, 0.5712], ["Si", 0.1512, 0.7942, 0.8032], ["O", 0.298, 0.5848, 0.2169], ["Si", 0.0299, 0.6624, 0.9799], ["O", 0.3002, 0.112, 0.5918], ["Si", 0.3811, 0.9466, 0.294], ["Si", 0.6408, 0.3639, 0.6716], ["Si", 0.9063, 0.7196, 0.5612], ["Si", 0.8375, 0.2816, 0.0429], ["O", 0.9001, 0.3247, 0.9068], ["Si", 0.5704, 0.9244, 0.7801], ["O", 0.4211, 0.6532, 0.7163], ["O", 0.8285, 0.0144, 0.5555], ["Si", 0.0604, 0.2773, 0.4396], ["Si", 0.9938, 0.418, 0.9559], ["Si", 0.1699, 0.396, 0.7694], ["O", 0.0257, 0.1199, 0.865], ["O", 0.1341, 0.6212, 0.0606], ["Si", 0.9688, 0.7572, 0.2119], ["Si", 0.5935, 0.2123, 0.5296], ["Al", 0.9007, 0.1869, 0.8466], ["O", 0.2062, 0.7128, 0.4526], ["O", 0.8615, 0.7504, 0.6865], ["N", 0.6446, 0.0678, 0.0779], ["Si", 0.9055, 0.0535, 0.6637], ["N", 0.1031, 0.7292, 0.2599], ["Si", 0.6588, 0.0982, 0.9394], ["N", 0.9598, 0.3674, 0.0893], ["O", 0.6184, 0.4884, 0.6155], ["Al", 0.6466, 0.426, 0.1464], ["O", 0.2917, 0.8448, 0.2852], ["O", 0.1151, 0.3934, 0.8986], ["N", 0.8433, 0.1838, 0.157], ["Si", 0.6978, 0.9665, 0.5667], ["Si", 0.6181, 0.3471, 0.9229], ["O", 0.4317, 0.6225, 0.9268], ["Si", 0.0346, 0.3736, 0.2068], ["Al", 0.8714, 0.9361, 0.3974], ["N", 0.1275, 0.7997, 0.6527], ["O", 0.7995, 0.2898, 0.3633], ["O", 0.4856, 0.9045, 0.3761], ["O", 0.3171, 0.3686, 0.1287], ["Si", 0.4454, 0.3197, 0.1075], ["O", 0.3315, 0.0578, 0.3501], ["O", 0.0672, 0.6957, 0.855], ["Si", 0.3419, 0.5528, 0.6722], ["Si", 0.0111, 0.4775, 0.5716], ["N", 0.0075, 0.2755, 0.3007], ["O", 0.9191, 0.8633, 0.2791], ["N", 0.538, 0.2542, 0.6562], ["O", 0.8676, 0.9657, 0.7641], ["Si", 0.0924, 0.0266, 0.7949], ["Al", 0.2379, 0.0724, 0.4619], ["O", 0.6703, 0.715, 0.3017], ["N", 0.135, 0.468, 0.2317], ["O", 0.1584, 0.1913, 0.442], ["O", 0.7995, 0.8045, 0.8907], ["O", 0.0876, 0.4062, 0.4807], ["Si", 0.5307, 0.0768, 0.1623], ["O", 0.0626, 0.4478, 0.6962], ["O", 0.5795, 0.679, 0.5016], ["Si", 0.833, 0.3168, 0.4976], ["O", 0.3495, 0.3982, 0.3446], ["Si", 0.4874, 0.3755, 0.351], ["N", 0.6083, 0.0674, 0.5131], ["O", 0.8779, 0.074, 0.3476], ["Si", 0.8016, 0.8475, 0.7613], ["O", 0.4557, 0.1827, 0.1154], ["O", 0.0817, 0.9045, 0.8494], ["O", 0.8457, 0.9519, 0.0659], ["Si", 0.2815, 0.4475, 0.237], ["N", 0.012, 0.6227, 0.5536], ["Si", 0.54, 0.5474, 0.5226], ["O", 0.1829, 0.2708, 0.7147], ["N", 0.0441, 0.0213, 0.6494], ["Si", 0.8801, 0.1979, 0.2952], ["N", 0.6688, 0.3875, 0.8046], ["Si", 0.5904, 0.9891, 0.3917], ["O", 0.7994, 0.6937, 0.4821], ["O", 0.5054, 0.819, 0.8291], ["N", 0.1507, 0.9313, 0.4462], ["O", 0.5954, 0.0751, 0.2862], ["N", 0.5284, 0.3679, 0.2147], ["O", 0.4399, 0.9743, 0.1722], ["O", 0.8793, 0.6539, 0.2385], ["O", 0.3712, 0.2051, 0.7937], ["Si", 0.8348, 0.8217, 0.0225], ["Si", 0.2678, 0.1626, 0.7124], ["Si", 0.7479, 0.6702, 0.1992], ["Si", 0.1828, 0.8125, 0.3616], ["O", 0.6487, 0.98, 0.8781], ["Al", 0.4003, 0.4848, 0.9005], ["O", 0.4113, 0.517, 0.5591], ["N", 0.9605, 0.7612, 0.0613], ["Si", 0.7908, 0.0728, 0.0853], ["O", 0.9475, 0.238, 0.5102], ["O", 0.9557, 0.5475, 0.9544], ["O", 0.2219, 0.0595, 0.7877], ["Si", 0.4018, 0.7244, 0.836], ["Si", 0.4954, 0.1698, 0.7598], ["O", 0.8804, 0.4391, 0.5438], ["N", 0.796, 0.1466, 0.9544], ["Si", 0.6806, 0.741, 0.4331], ["N", 0.6765, 0.8886, 0.6854], ["O", 0.2192, 0.5875, 0.6271]]}, "structure_after_r2scan": {"lattice_angstrom": [[12.113, -0.027, -0.064], [-0.027, 11.635, 0.008], [-0.064, 0.008, 11.857]], "sites_fractional": [["N", 0.7107, 0.295, 0.5614], ["O", 0.5176, 0.2619, 0.424], ["N", 0.7015, 0.89, 0.4341], ["O", 0.5039, 0.0324, 0.73], ["N", 0.4891, 0.3839, 0.9763], ["O", 0.5738, 0.1912, 0.8772], ["O", 0.9556, 0.8473, 0.5085], ["Si", 0.1662, 0.6164, 0.1926], ["O", 0.7478, 0.729, 0.0951], ["O", 0.8612, 0.1754, 0.7064], ["O", 0.735, 0.5209, 0.2012], ["N", 0.7071, 0.345, 0.037], ["O", 0.5463, 0.4852, 0.4026], ["N", 0.2803, 0.7936, 0.8449], ["Si", 0.0788, 0.9094, 0.5675], ["N", 0.2979, 0.4633, 0.7827], ["Si", 0.1446, 0.6831, 0.571], ["Si", 0.1537, 0.7985, 0.8036], ["O", 0.2972, 0.5883, 0.2167], ["Si", 0.0324, 0.6649, 0.979], ["O", 0.2978, 0.1128, 0.59], ["Si", 0.3826, 0.9487, 0.2964], ["Si", 0.6418, 0.3671, 0.6723], ["Si", 0.9077, 0.7202, 0.5627], ["Si", 0.8353, 0.2824, 0.0401], ["O", 0.8968, 0.3259, 0.9057], ["Si", 0.5725, 0.9219, 0.7766], ["O", 0.4128, 0.6579, 0.7162], ["O", 0.828, 0.0112, 0.5558], ["Si", 0.054, 0.2765, 0.4393], ["Si", 0.9928, 0.4178, 0.9545], ["Si", 0.1672, 0.3977, 0.771], ["O", 0.0227, 0.1253, 0.8627], ["O", 0.1343, 0.6219, 0.0601], ["Si", 0.9753, 0.7615, 0.2114], ["Si", 0.5936, 0.2145, 0.5289], ["Al", 0.8958, 0.1854, 0.846], ["O", 0.2032, 0.7125, 0.4525], ["O", 0.8658, 0.7506, 0.6885], ["N", 0.6402, 0.0699, 0.0755], ["Si", 0.9038, 0.0538, 0.6637], ["N", 0.1082, 0.7351, 0.2567], ["Si", 0.6566, 0.0986, 0.9371], ["N", 0.96, 0.3668, 0.0876], ["O", 0.6159, 0.4931, 0.6165], ["Al", 0.6589, 0.4093, 0.1643], ["O", 0.2944, 0.8452, 0.2911], ["O", 0.1119, 0.3917, 0.8994], ["N", 0.84, 0.1838, 0.1557], ["Si", 0.6993, 0.9648, 0.5656], ["Si", 0.6188, 0.3557, 0.9236], ["O", 0.4257, 0.6269, 0.9284], ["Si", 0.0347, 0.3735, 0.205], ["Al", 0.8704, 0.9355, 0.3971], ["N", 0.1293, 0.8025, 0.6524], ["O", 0.7976, 0.2958, 0.3603], ["O", 0.4866, 0.9067, 0.3779], ["O", 0.3225, 0.3747, 0.1214], ["Si", 0.4482, 0.3234, 0.1029], ["O", 0.3319, 0.0616, 0.3508], ["O", 0.0738, 0.6956, 0.8551], ["Si", 0.338, 0.553, 0.6721], ["Si", 0.0087, 0.4776, 0.5737], ["N", 0.0023, 0.2767, 0.3004], ["O", 0.9221, 0.8661, 0.2793], ["N", 0.5407, 0.256, 0.6555], ["O", 0.8666, 0.9664, 0.7662], ["Si", 0.0902, 0.0319, 0.7937], ["Al", 0.237, 0.0753, 0.4592], ["O", 0.6846, 0.7095, 0.3007], ["N", 0.1388, 0.4652, 0.2283], ["O", 0.1519, 0.1912, 0.4409], ["O", 0.7976, 0.7994, 0.8915], ["O", 0.082, 0.4069, 0.4817], ["Si", 0.5295, 0.0769, 0.1602], ["O", 0.0591, 0.4475, 0.6988], ["O", 0.58, 0.6815, 0.498], ["Si", 0.8298, 0.3191, 0.4968], ["O", 0.3493, 0.3942, 0.3394], ["Si", 0.4844, 0.3744, 0.3491], ["N", 0.612, 0.0676, 0.5118], ["O", 0.8713, 0.0756, 0.3488], ["Si", 0.8017, 0.8455, 0.7626], ["O", 0.4547, 0.1835, 0.1124], ["O", 0.0812, 0.9076, 0.849], ["O", 0.828, 0.9414, 0.0744], ["Si", 0.2828, 0.4477, 0.2325], ["N", 0.0124, 0.6242, 0.554], ["Si", 0.536, 0.5492, 0.5234], ["O", 0.184, 0.273, 0.7125], ["N", 0.0399, 0.0243, 0.6493], ["Si", 0.8761, 0.2006, 0.2942], ["N", 0.6725, 0.3902, 0.8052], ["Si", 0.5925, 0.9893, 0.3901], ["O", 0.7996, 0.6914, 0.4876], ["O", 0.5053, 0.8185, 0.828], ["N", 0.1497, 0.9348, 0.4458], ["O", 0.5972, 0.076, 0.2835], ["N", 0.5283, 0.3681, 0.214], ["O", 0.4395, 0.9737, 0.1741], ["O", 0.8965, 0.651, 0.2442], ["O", 0.3734, 0.2034, 0.7894], ["Si", 0.8325, 0.8101, 0.0244], ["Si", 0.2681, 0.164, 0.7107], ["Si", 0.766, 0.6523, 0.2089], ["Si", 0.1842, 0.8157, 0.3623], ["O", 0.649, 0.978, 0.8756], ["Al", 0.3956, 0.4863, 0.9029], ["O", 0.4106, 0.5177, 0.5618], ["N", 0.9631, 0.7641, 0.0606], ["Si", 0.7839, 0.0697, 0.0862], ["O", 0.9417, 0.237, 0.5071], ["O", 0.9564, 0.55, 0.9519], ["O", 0.2178, 0.0632, 0.7876], ["Si", 0.3976, 0.7295, 0.8364], ["Si", 0.4957, 0.1694, 0.7568], ["O", 0.8798, 0.4405, 0.5474], ["N", 0.7932, 0.1442, 0.9542], ["Si", 0.6843, 0.7373, 0.4325], ["N", 0.6786, 0.8851, 0.6848], ["O", 0.2175, 0.5834, 0.6229]]}, "run_times": ["r²SCAN and HSE06 on the channel's crystal in our DFT code (8 atoms): 8 s on 16 vCPUs (Intel Xeon).", "melt, quench and vibrations of the glass with PET-MAD, 6 runs (121 atoms): 1,968 to 2,342 s each on 4 vCPUs (AMD EPYC).", "r²SCAN relaxation of the glass in our DFT code, 6 runs (121 atoms): 79 to 375 s each on 16 vCPUs (AMD EPYC, Intel Xeon).", "levels of the glass in our DFT code, once with HSE06 and twice with dielectric-dependent PBE0, 6 runs (121 atoms): 205 to 461 s each on 16 vCPUs (AMD EPYC, Intel Xeon).", "melt and quench of the insulator on the channel with PET-MAD, 10 runs (289 atoms): 1,358 to 1,870 s each on 16 vCPUs (AMD EPYC).", "r²SCAN relaxation of the stack in our DFT code, 10 runs (385 atoms): 147 to 444 s each on 16 vCPUs (AMD EPYC, Intel Xeon)."]}